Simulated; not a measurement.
{"formula": "CaPd2Ga", "space_group": "R-3m", "property": "electric field gradients and quadrupole couplings", "method": {"name": "r²SCAN", "program": "our DFT code", "known_error": "In our tests on 74 crystals, 83 quadrupole couplings of various elements lay typically 10% from the measured ones, and within 25% four times in five, though small ones can be far off."}, "notes": ["The gradients are for atoms at rest. Vzz is the tensor's principal value of largest size. A coupling is the size of eQVzz/h, for the isotope's tabulated quadrupole moment Q (Stone, IAEA, INDC(NDS)-0833, 2021).", "The gradient at Pd is what is left of large parts that cancel. In our repeats of gradients over 0.3 × 10²¹ V/m² that passed our other checks, our DFT code's and VASP's sizes differed by over a quarter at 3 of 36 sites of Pd and 12 of 55 of Pt."], "caution": "Some of these results are doubtful; see the notes after them.", "values": {"sites": {"Ca": {"Vzz_1e21_V_per_m2": -3.32, "asymmetry": 0.0, "isotope": "43Ca", "quadrupole_coupling_size_MHz": 3.28, "highest_NQR_line_MHz": 0.702}, "Pd": {"Vzz_1e21_V_per_m2": 8.2, "asymmetry": 0.0, "isotope": "105Pd", "quadrupole_coupling_size_MHz": 131, "highest_NQR_line_MHz": 39.3}, "Ga": {"Vzz_1e21_V_per_m2": 10.8, "asymmetry": 0.0, "Vzz_axis": "along c", "isotope": "69Ga", "quadrupole_coupling_size_MHz": 44.8, "highest_NQR_line_MHz": 22.4}}}, "structure": {"cell": {"a": 4.365, "c": 14.443}, "sites": [["Ca", "3a", 0, 0, 0], ["Pd", "6c", 0, 0, 0.2044], ["Ga", "3b", 0, 0, 0.5]], "relaxed_in": "r²SCAN", "starting_structure": "a calculated one from the Alexandria database"}, "ground_state": {"method": "r²SCAN", "program": "our DFT code", "energy_above_hull_meV_per_atom": 82, "magnetic_order": "none"}, "notes_on_the_results": {"notes": ["By Löwdin's projections, Ga's p orbital along the axis of Vzz holds 0.72 electrons, and the two across it 0.83 each on average. These counts move charge from anions to cations, so they compare only between sites with like neighbours, and to about 0.03 electron. In our tests an imbalance of under 0.2 electron followed the gradient poorly.", "At Ca and Pd, a coarser mesh of k-points may change the gradient by up to a quarter, or by 0.04 × 10²¹ V/m² where it is small.", "The remaining notes are on the crystal's structure and ground state.", "Another structure of this formula, one from Alexandria in space group P6_3/mmc, lies 29 meV per atom below the crystal."]}, "run_times": {"this_property": ["Our DFT code, r²SCAN single point with electric field gradients (4 atoms, 16,000 k-points): 20 s on 16 vCPUs (AMD EPYC).", "Our DFT code, r²SCAN single point with electric field gradients (4 atoms, 5,400 k-points): 36 s on 4 vCPUs (Intel Xeon).", "Our DFT code, r²SCAN single point (4 atoms, 2,700 k-points): 37 s on 4 vCPUs (Intel Xeon).", "Together these used 10 vCPU-minutes."]}}